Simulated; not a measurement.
{"formula": "BaRh2In2", "space_group": "I4/mmm", "property": "optical response and colour of a metal", "method": {"name": "r²SCAN", "program": "dft", "known_error": "In our tests on 21 metals, its reflectance near 633 nm missed the measured one by 4 percentage points in the median, but by 19 to 28 in copper, TiN and AuAl₂, and in an earlier test by 38 in VN."}, "notes": ["The spectrum is that of independent particles, without local fields or spin–orbit coupling. The free electrons' damping isn't calculated, but taken as 0.1 eV. The transitions between bands are smeared by 0.1 eV, and their lifetimes, which would smooth peaks and dips, are left out.", "A reflectance is a flat surface's at normal incidence, and the colour is that of its mirror reflection in daylight. They and ε are means over polarisations. The film is free-standing and has that mean ε, and the sunlight is AM1.5G. The sphere is far smaller than the wavelength, and a value for a range is a mean over photon energy. The dip is the lowest clear local minimum from 390 to 750 nm, and its place is only rough.", "The lowest plasmon is taken as the first energy at which ε₁ rises through zero with an ε₂ under 2, or under 5 if that zero is sharp. The strongest peak of energy loss can lie far higher. Over 8 eV ε₁ often grazes zero, so the plasmon can be many eV wide, and another zero could have counted. Its energy hasn't been tested against measurement."], "caution": "The crystal's structure or ground state is in some doubt; see the notes after the results.", "structure": {"cell": {"a": 4.717, "c": 10.813}, "sites": [["Ba", "2a", 0, 0, 0], ["Rh", "4d", 0, 0.5, 0.25], ["In", "4e", 0, 0, 0.3591]], "relaxed_in": "r²SCAN", "starting_structure": "a calculated one from the Open Quantum Materials Database"}, "values": {"unscreened_plasma_energy_of_free_electrons_eV": 2.2, "polarisation_of_plasmon_and_onset": "none, as they are those of the mean ε", "lowest_plasmon_eV": 10.93, "interband_onset_eV": null, "reflectance_percent": {"450 nm": 52, "550 nm": 53, "633 nm": 53, "650 nm": 56}, "permittivity_at_633_nm": {"ε1": -5.9, "ε2": 14}, "dip_in_reflectance": {"wavelength_nm": 600, "reflectance_percent": 49}, "interband_ε2": {"0.5 eV": 58, "0.75 eV": 58, "1 eV": 47, "1.25 eV": 31, "1.5 eV": 27, "2 eV": 13, "3 eV": 7.0, "5 eV": 3.6}, "plasmonic_quality_−ε1/ε2_at_633_nm": 0.43, "colour_CIELAB": {"L*": 78, "a*": -3, "b*": 0, "C*": 3}, "sunlight_absorbed_by_an_opaque_piece_percent": 40, "daylight_through_a_10_nm_film_percent": 32, "width_of_hyperbolic_range_eV": 0.0, "absorption_of_a_small_sphere_in_water_um2_per_um3": {"400 to 700 nm": 24, "700 to 1350 nm": 5.7}, "mean_interband_ε2_from_800_to_2500_nm": 44}, "ground_state": {"method": "r²SCAN", "program": "dft", "energy_above_hull_meV_per_atom": 36, "magnetic_order": "none"}, "notes_on_the_results": {"notes": ["The mean ε₁ first rises through zero at 0.23 eV, but with an ε₂ of 68 that is too damped to count as a plasmon. The lowest zero that is sharp, or has little loss, is the plasmon at 10.93 eV.", "Up to 8 eV, the mean ε₂ of the transitions between bands has local peaks of 65 at 0.6 eV and 5.5 at 6.8 eV. It is already over 1 at 0.3 eV, the lowest energy that is looked at, so no onset is given. A clear window, in which it stays under 1 just above the plasmon, is looked for only where the plasmon lies under 5 eV.", "At 633 nm, by axis, ε is −8.6 + 18i across c and −0.66 + 5.2i along c. Depending on the polarisation, it reflects 63% across c and 35% along c, a contrast of 28 points.", "Between 0.5 and 5 eV, a small sphere of it in water absorbs with its most prominent peak at 1.93 eV, where its cross-section for each volume is 18 μm² per μm³ and ε is −1.2 + 5.4i for the polarisation that absorbs most. By 5 eV that cross-section has risen further, to 64. The sphere's plasmon needs ε₁ near −3.5 and a small ε₂.", "From 2.65 eV to 4.08 eV, ε₁ is negative for one polarisation and positive for another, and that is the widest of several such stretches. But to count as hyperbolic it has to be larger in size than ε₂ in both, and no such range is 0.05 eV wide. Within that stretch it comes nearest at 3.46 eV, where ε is −2.4 + 4.9i across c and 3.5 + 7.1i along c.", "The remaining notes are on the crystal's structure and ground state.", "Another structure of this formula, one from Alexandria in space group Fddd, lies 26 meV per atom below the crystal."]}, "run_times": {"this_property": ["r²SCAN single point with independent-particle optics (5 atoms, 512 k-points, 87 bands, k·p interpolation between the k-points): 73 s on 4 vCPUs (Intel Xeon)."]}}